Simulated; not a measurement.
{"formula": "BeSO4", "space_group": "I-4", "property": "band gap under pressure", "method": {"name": "r²SCAN, from cells of slightly less and more volume with the shape and atoms relaxed, at 0 K", "program": "dft", "known_error": "In our tests of r²SCAN on nine mostly stiff crystals without moments, the gap's dE/d ln V was on average 1.0 eV from the measured one and its dE/dP 7 meV per GPa, though a soft crystal's error per GPa can be many times that."}, "notes": ["The remaining notes are on the crystal's structure and ground state.", "The gap in r²SCAN is typically 20 to 30% too narrow, by our tests."], "values": {"gap_slope_with_pressure_meV_per_GPa": 80.7, "gap_slope_with_log_volume_eV": -2.7, "least_direct_gap_slope_with_log_volume_eV": -5.11, "hydrostatic_bulk_modulus_GPa": 33.4}, "structure": {"cell": {"a": 4.494, "c": 6.913}, "sites": [["Be", "2a", 0, 0, 0], ["S", "2c", 0, 0.5, 0.25], ["O", "8g", 0.1371, 0.2665, 0.13]], "relaxed_in": "r²SCAN", "starting_structure": "a measured one from the Crystallography Open Database"}, "ground_state": {"method": "r²SCAN", "program": "dft", "energy_above_hull_meV_per_atom": 0, "band_gap_eV": 7.89, "magnetic_order": "none"}, "notes_on_the_results": {"notes": ["With 2% less and more volume (steps of 0.02 in ln V), and the shape and atoms relaxed, the pressure changes by +0.68 and −0.65 GPa, which is a bulk modulus of 33.4 GPa. Each 1% of volume changes a by 0.47% and c by 0.05%.", "The r²SCAN gap changes by +54 meV when squeezed and by −54 meV when stretched, so dE/d ln V is −2.70 eV and dE/dP is 80.7 meV per GPa.", "The least direct gap changes by +103 meV when squeezed and by −102 meV when stretched, so its dE/d ln V is −5.11 eV and its dE/dP is 153.0 meV per GPa."]}, "run_times": {"this_property": ["r²SCAN relaxation in a fixed cell, 5 runs (6 atoms, 576 k-points): from 9 s (2 steps) to 19 s (4 steps) on 4 vCPUs (AMD EPYC), summing to 74 s.", "r²SCAN single point with band energies, 3 runs (6 atoms, 5×5×5 k-mesh, bands at 62 k-points): 5 to 6 s each on 4 vCPUs (AMD EPYC), summing to 16 s.", "Together these used 6.0 vCPU-minutes."]}}